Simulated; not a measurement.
{"formula": "Ti2VS6", "space_group": "P-1", "property": "electric field gradients and quadrupole couplings", "method": {"name": "r²SCAN+rVV10", "program": "dft", "known_error": "In our tests on 74 crystals, none a known magnet or with a U, 83 quadrupole couplings lay typically 10% from the measured ones, but small ones can be far off, and in four salts with nearly degenerate d orbitals Fe's Mössbauer splittings were mostly 1.6 to 3 times too large."}, "notes": ["The gradients are for atoms at rest. Vzz is the tensor's principal value of largest size. A coupling is the size of eQVzz/h, for the isotope's tabulated quadrupole moment Q (Stone, IAEA, INDC(NDS)-0833, 2021). A site's number counts its element's sites in the structure's order.", "The gradients are those of the magnetic state, whose order, uneven filling of the orbitals or slight distortion can give a site a gradient or an asymmetry that the structure's symmetry forbids. Where it makes a site's atoms differ, the largest is given. An NQR line leaves out the hyperfine field of that order, which would split it.", "The remaining notes are on the crystal's structure and ground state.", "r²SCAN+rVV10 can give a metal moments that are too large, or that the real one lacks, and can choose the wrong order."], "caution": "Some of these results are doubtful; see the notes after them.", "values": {"sites": {"Ti1": {"Vzz_1e21_V_per_m2": -2.56, "asymmetry": 0.69, "isotope": "49Ti", "quadrupole_coupling_size_MHz": 15.3, "highest_NQR_line_MHz": 3.12}, "Ti2": {"Vzz_1e21_V_per_m2": -2.1, "asymmetry": 0.23, "isotope": "49Ti", "quadrupole_coupling_size_MHz": 12.5, "highest_NQR_line_MHz": 2.67}, "V": {"Vzz_1e21_V_per_m2": -4.41, "asymmetry": 0.25, "Vzz_axis": "at 55° to its shortest bond (to S)", "isotope": "51V", "quadrupole_coupling_size_MHz": 5.54, "highest_NQR_line_MHz": 1.18}, "S1": {"Vzz_1e21_V_per_m2": 2.17, "asymmetry": 0.98, "isotope": "33S", "quadrupole_coupling_size_MHz": 3.65, "highest_NQR_line_MHz": 2.09}, "S2": {"Vzz_1e21_V_per_m2": -1.75, "asymmetry": 0.38, "isotope": "33S", "quadrupole_coupling_size_MHz": 2.94, "highest_NQR_line_MHz": 1.51}, "S3": {"Vzz_1e21_V_per_m2": -3.56, "asymmetry": 0.53, "isotope": "33S", "quadrupole_coupling_size_MHz": 5.97, "highest_NQR_line_MHz": 3.12}, "S4": {"Vzz_1e21_V_per_m2": -4.24, "asymmetry": 0.52, "isotope": "33S", "quadrupole_coupling_size_MHz": 7.11, "highest_NQR_line_MHz": 3.71}, "S5": {"Vzz_1e21_V_per_m2": 3.09, "asymmetry": 0.9, "isotope": "33S", "quadrupole_coupling_size_MHz": 5.18, "highest_NQR_line_MHz": 2.92}, "S6": {"Vzz_1e21_V_per_m2": -2.93, "asymmetry": 0.77, "isotope": "33S", "quadrupole_coupling_size_MHz": 4.91, "highest_NQR_line_MHz": 2.69}}}, "structure": {"cell": {"a": 6.671, "b": 6.741, "c": 8.183, "alpha": 90.27, "beta": 107.27, "gamma": 104.8}, "sites": [["Ti", "2i", 0.1617, 0.4073, 0.1598], ["Ti", "2i", 0.1761, 0.9216, 0.1823], ["V", "2i", 0.4928, 0.7244, 0.4934], ["S", "2i", 0.1061, 0.901, 0.8601], ["S", "2i", 0.1101, 0.4046, 0.862], ["S", "2i", 0.225, 0.4317, 0.478], ["S", "2i", 0.2383, 0.9326, 0.475], ["S", "2i", 0.4442, 0.2364, 0.1981], ["S", "2i", 0.447, 0.7354, 0.2017]], "relaxed_in": "r²SCAN+rVV10", "starting_structure": "a calculated one from the Alexandria database"}, "ground_state": {"method": "r²SCAN+rVV10", "program": "dft", "energy_above_hull_meV_per_atom": 26, "magnetic_order": "ferromagnetic", "kind_of_order_is_decided_in_this_method": false}, "notes_on_the_results": {"notes": ["By Löwdin's projections, V's d orbitals hold 3.68 electrons, and dxy + dx²−y² − (dxz + dyz)/2 − dz² is −0.21, with z along the axis of Vzz. These counts move charge from anions to cations, so they compare only between sites with like neighbours, and to about 0.03 electron. A positive imbalance makes Vzz more positive, but uneven p orbitals, which aren't counted, often outweigh it.", "At Ti1, Ti2, S1, S2, S3, S4, S5 and S6, a coarser mesh of k-points may change the gradient by up to a quarter, or by 0.04 × 10²¹ V/m² where it is small.", "Where the asymmetry is near 1, Vzz's sign and axis say little.", "The remaining notes are on the crystal's structure and ground state.", "The crystal's relaxation began in space group C2/m with 9 atoms in the primitive cell, and didn't keep that symmetry.", "The magnetic order is undecided, since an order that lay near or below parallel spins in rougher runs has no final run on this structure.", "The ground state's bands, in r²SCAN+rVV10, touch or overlap only slightly, and that functional can close a real gap."]}, "run_times": {"this_property": ["r²SCAN+rVV10 single point with electric field gradients, 2 runs (36 atoms, spin-polarised): 2.4 min (75 k-points) and 4.8 min (160 k-points) on 16 vCPUs (AMD EPYC).", "r²SCAN+rVV10 single point (36 atoms, 120 k-points, spin-polarised): 5.6 min on 16 vCPUs (AMD EPYC).", "Together these used 3.4 vCPU-hours."]}}